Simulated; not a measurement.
{"formula": "SrMn3(PO4)3", "space_group": "Imma", "property": "band gap", "method": {"name": "HSE06, without phonons or spin–orbit coupling", "program": "dft", "known_error": "In our tests on 44 magnetic insulators of 3d metals, HSE06 missed the measured gap, mostly an edge of absorption, by 0.7 eV on average, and was usually too wide."}, "notes": ["Whether the gap is direct is judged in the zone of the magnetic cell, which is twice as large as the crystal's primitive cell and folds its bands.", "HSE06 can hold up moments and open a false gap in a compound that is really a metal, as many with one d electron or a mixed valence are.", "The remaining notes are on the crystal's structure and ground state.", "r²SCAN+U can choose the wrong magnetic order, or give one to a crystal that really has none."], "structure": {"cell": {"a": 10.303, "b": 13.914, "c": 6.633}, "sites": [["Sr", "4e", 0, 0.25, 0.3948], ["Mn", "4a", 0, 0, 0], ["Mn", "8g", 0.25, 0.6323, 0.25], ["P", "4e", 0, 0.25, 0.9087], ["P", "8g", 0.25, 0.0734, 0.25], ["O", "8h", 0, 0.1604, 0.0411], ["O", "8i", 0.1173, 0.25, 0.7614], ["O", "16j", 0.1387, -0.0006, 0.1983], ["O", "16j", 0.2053, 0.1338, 0.4279]], "relaxed_in": "r²SCAN+U (U = 1.7 eV on Mn)", "starting_structure": "a measured one from the Crystallography Open Database"}, "values": {"band_gap_eV": 1.68, "gap_type": "direct", "least_direct_gap_eV": 1.68, "sizes_of_the_largest_moments_within_atomic_spheres_μB": {"Mn": 4.25}}, "ground_state": {"method": "r²SCAN+U", "program": "dft", "energy_above_hull_meV_per_atom": 0, "band_gap_eV": 0.56, "magnetic_order": "antiferromagnetic"}, "run_times": {"this_property": ["HSE06 single point with band energies (76 atoms, 4 k-points, bands at 3 k-points, spin-polarised): 1.8 min on 32 vCPUs (AMD EPYC)."]}}